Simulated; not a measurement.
{"formula": "KLaMgS3", "space_group": "Pnma", "property": "orbital make-up of the electronic states", "method": {"name": "r²SCAN+rVV10, with Löwdin's projections of the states", "program": "our DFT code", "known_error": "In our tests on 61 crystals, our DFT code and VASP agreed within 0.05 eV on a centre and 1 point on a share nine times in ten, but another choice of orbitals often changes a share by 10 to 60% of itself, and typically moves a centre by 0.1 eV, or by 0.3 for an early metal's d and 0.7 for a metal's p."}, "notes": ["Our DFT code projects the states on free atoms' orbitals, made orthogonal by Löwdin's method, and our own script averages over energy, so counts and shares are approximate.", "A shell's centre is the mean energy of the middle 80% of its filled states, over all its element's atoms, and its marks are the means around their 10% and 90% points. Its count includes its share of the bonds, so a formally empty shell has one too.", "Energies are from the valence-band top, and states are counted down to −12 eV, or −17 for K 3p, La 5d and S 3p. A shell may have gaps between its marks, so its centre is a mean and needn't be a level. Weight in a distant band can pull a mark far out, and the centre too.", "The shares of the highest filled and the lowest empty state are means over any states that are degenerate with them. Those within 0.3 eV can differ, since a flatter band nearby can outweigh that state.", "The rest of the states lies in shells that aren't named, such as most elements' outer s, or in no orbital, as between the atoms. Most metals' empty p shells aren't projected on, so their neighbours' counts and shares take in part of that weight.", "The d shell of La is wide enough to take in part of the neighbours' states, so its weight in the filled states can be too high.", "The f shell of La is empty in the free atom, so its count is mixed in from other states, and its weight in the filled states depends much on the projection.", "r²SCAN puts the empty f levels of La too low, so their share of the lowest empty states can be too high.", "The remaining notes are on the crystal's structure and ground state.", "The gap in r²SCAN+rVV10 is typically 20 to 30% too narrow, by our tests."], "values": {"filled_shells": {"K 3p": {"electrons_per_atom": 6.0, "centre_eV": -12.81, "lower_mark_eV": -12.9, "upper_mark_eV": -12.6}, "La 5d": {"electrons_per_atom": 1.8, "centre_eV": null, "lower_mark_eV": null, "upper_mark_eV": -0.9}, "La 4f": {"electrons_per_atom": 0.2, "centre_eV": -1.04, "lower_mark_eV": -4.3, "upper_mark_eV": -0.3}, "S 3p": {"electrons_per_atom": 5.1, "centre_eV": -1.47, "lower_mark_eV": -2.8, "upper_mark_eV": -0.4}}, "shares_within_0.3_eV_of_the_valence_band_top_percent": {"S 3p": 93, "La 5d": 2, "La 4f": 2, "the rest": 3}, "shares_within_0.3_eV_of_the_conduction_band_bottom_percent": {"La 5d": 61, "La 4f": 15, "S 3p": 8, "the rest": 16}, "shares_of_the_highest_filled_state_percent": {"S 3p": 94, "La 5d": 2, "La 4f": 2, "the rest": 2}, "shares_of_the_lowest_empty_state_percent": {"La 5d": 70, "S 3p": 9, "La 4f": 8, "the rest": 13}}, "structure": {"cell": {"a": 11.508, "b": 4.305, "c": 12.127}, "sites": [["K", "4c", 0.16, 0.25, 0.0041], ["La", "4c", 0.0185, 0.25, 0.6697], ["Mg", "4c", 0.2431, 0.25, 0.2887], ["S", "4c", 0.1115, 0.25, 0.4428], ["S", "4c", 0.2838, 0.25, 0.6981], ["S", "4c", 0.4478, 0.25, 0.3271]], "relaxed_in": "r²SCAN+rVV10", "starting_structure": "a calculated one from the Open Quantum Materials Database"}, "ground_state": {"method": "r²SCAN+rVV10", "program": "our DFT code", "energy_above_hull_meV_per_atom": 41, "magnetic_order": "none"}, "notes_on_the_results": {"notes": ["Part of La 5d lies far down, among the s bands, which pull its lower mark down to −11.1 eV, and can pull its centre too, which comes out at −2.94 eV, so neither is given as a value.", "The highest energy at which K 3p holds most of the states is −12.67 eV, and the next band begins 0.70 eV above that."]}, "run_times": {"this_property": ["Our DFT code, r²SCAN+rVV10 single point with density of states (24 atoms, 54 k-points, 325-point k-mesh for the density of states): 40 s on 16 vCPUs (Intel Xeon)."]}}